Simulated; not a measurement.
{"formula": "CrNiPt2", "space_group": "I4/mmm", "property": "Bader charges", "method": {"name": "r²SCAN, with Bader's analysis of the density", "program": "our DFT code", "known_error": "In our tests on over 100 crystals, our DFT code's and VASP's mean charges of an element differed by 0.01 e in the median, and by about 0.3 e at most, in perchlorates, where our DFT code's match a calculation with all the electrons."}, "notes": ["A Bader charge is not an oxidation state: in a salt it's usually smaller, and in an alloy it also counts how the atoms share the space.", "Our own script averages the atoms' charges, and gives any maximum of the density on a bond between two like atoms of a non-metal or metalloid to those atoms.", "Electrons between the atoms, as in an electride, count as an atom's unless the density has a maximum there.", "The values leave out spin–orbit coupling.", "The remaining notes are on the crystal's structure and ground state.", "r²SCAN puts the magnetic metals Cr, Fe and Co too low in energy beside many of their compounds, so one that has been made can seem unstable, most of all where that element is among its competing phases.", "r²SCAN can give a metal moments that are too large, or that the real one lacks, and can choose the wrong order."], "structure": {"cell": {"a": 3.848, "c": 7.393}, "sites": [["Cr", "2a", 0, 0, 0], ["Ni", "2b", 0, 0, 0.5], ["Pt", "4d", 0, 0.5, 0.25]], "relaxed_in": "r²SCAN", "starting_structure": "a calculated one from the Alexandria database"}, "values": {"mean_charges_e": {"Cr": 1.12, "Ni": 0.25, "Pt": -0.69}, "mean_basin_volumes_Å3": {"Cr": 9.4, "Ni": 10.6, "Pt": 17.4}}, "ground_state": {"method": "r²SCAN", "program": "our DFT code", "energy_above_hull_meV_per_atom": 15, "magnetic_order": "antiferromagnetic"}, "run_times": {"this_property": ["Our DFT code, r²SCAN single point with Bader charges (8 atoms, 1,944 k-points, spin-polarised): 38 s on 16 vCPUs (AMD EPYC)."]}}